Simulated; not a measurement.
{"formula": "CaRu2SiC", "space_group": "Cmcm", "property": "electric field gradients and quadrupole couplings", "method": {"name": "r²SCAN", "program": "dft", "known_error": "In our tests on 74 crystals, 83 quadrupole couplings of various elements lay typically 10% from the measured ones, and within 25% four times in five, though small ones can be far off."}, "notes": ["The gradients are for atoms at rest. Vzz is the tensor's principal value of largest size. A coupling is the size of eQVzz/h, for the isotope's tabulated quadrupole moment Q (Stone, IAEA, INDC(NDS)-0833, 2021)."], "caution": "Some of these results are doubtful; see the notes after them.", "values": {"sites": {"Ca": {"Vzz_1e21_V_per_m2": -0.53, "asymmetry": 0.19, "Vzz_axis": "along a", "isotope": "43Ca", "quadrupole_coupling_size_MHz": 0.521, "highest_NQR_line_MHz": 0.111}, "Ru": {"Vzz_1e21_V_per_m2": -9.54, "asymmetry": 0.67, "isotope": "101Ru", "quadrupole_coupling_size_MHz": 106, "highest_NQR_line_MHz": 29.6}, "Si": {"Vzz_1e21_V_per_m2": 1.71, "asymmetry": 0.71}, "C": {"Vzz_1e21_V_per_m2": -3.07, "asymmetry": 0.34}}}, "structure": {"cell": {"a": 3.856, "b": 10.969, "c": 7.14}, "sites": [["Ca", "4c", 0, 0.4545, 0.25], ["Ru", "8f", 0, 0.1642, 0.0553], ["Si", "4c", 0, 0.7291, 0.25], ["C", "4a", 0, 0, 0]], "relaxed_in": "r²SCAN", "starting_structure": "a calculated one, made by putting other elements into a structure from the Materials Project or the Crystallography Open Database and relaxing it with the learned potential PET-OMat"}, "ground_state": {"method": "r²SCAN", "program": "dft", "energy_above_hull_meV_per_atom": 4, "magnetic_order": "none"}, "notes_on_the_results": {"notes": ["At Ru, Si and C, a coarser mesh of k-points may change the gradient by up to a quarter, or by 0.04 × 10²¹ V/m² where it is small."]}, "run_times": {"this_property": ["r²SCAN single point with electric field gradients, 2 runs (10 atoms): 11 s (1,344 k-points) and 16 s (2,688 k-points) on 16 vCPUs (AMD EPYC)."]}}